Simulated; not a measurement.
{"formula": "LuCuO2", "space_group": "P6_3/mmc", "property": "surface energy and band edges", "of": {"face": "(1 0 -1 0)", "termination": "CuO2, with 2 Lu at 0.99 Å beneath it as cut"}, "method": {"name": "r²SCAN on a slab, with HSE06 for the band edges that are marked so", "program": "our DFT code", "known_error": "In our tests on ten faces, ionisation energies were on average 0.4 eV off in HSE06 and 0.8 in r²SCAN, and up to 1.1 and 1.7 too low (MgO), and seven faces' affinities 0.3 and 0.4 eV off on average, and up to 0.9 and 1.2; the surface energy is untested."}, "notes": ["The band edges are the crystal's own, and leave out the face's states in the gap.", "The cut breaks 10.3 Lu–O (2.23 Å) bonds per nm², for the two new faces together.", "The slab is bare and stoichiometric. A learned potential (PET-OMat) chose its cut and starting positions, from which r²SCAN relaxed it, with its middle held. A reconstruction may have been missed.", "The remaining notes are on the crystal's structure and ground state.", "r²SCAN binds monovalent Cu in oxides too weakly against divalent Cu and the metal, by about 0.1 eV for each Cu atom in our test against measurement. So it makes Cu₂O unstable against CuO and Cu, though the real one is stable.", "r²SCAN puts Cu's and Ag's filled d levels too high, so such a compound's gap is typically 0.8 to 1.5 eV too narrow, and can close."], "structure": {"cell": {"a": 3.427, "c": 11.379}, "sites": [["Lu", "2a", 0, 0, 0], ["Cu", "2c", "1/3", "2/3", 0.25], ["O", "4f", "1/3", "2/3", 0.0905]], "relaxed_in": "r²SCAN", "starting_structure": "a calculated one from the Alexandria database", "slab": {"atoms": 48, "thickness_A": 17.8, "surface_cell": {"a": 3.43, "b": 11.38, "gamma": 90.0}}}, "values": {"surface_energy_J_per_m2": 0.94, "ionisation_energy_eV": 5.16, "electron_affinity_eV": 2.4, "ionisation_energy_hse06_eV": 5.83, "electron_affinity_hse06_eV": 1.92, "gap_at_face_eV": 2.31, "filled_surface_states_above_valence_top_eV": 0.32, "empty_surface_states_below_conduction_bottom_eV": 0.14, "tensile_surface_stress_averaged_over_directions_N_per_m": 0.4, "outer_atoms_move_out_from_slab_middle_A": {"Cu": -0.14, "O": -0.11}}, "ground_state": {"method": "r²SCAN", "program": "our DFT code", "energy_above_hull_meV_per_atom": 31, "magnetic_order": "none"}, "notes_on_the_results": {"notes": ["The remaining notes are on the crystal's structure and ground state.", "An estimate puts this formula's other structure higher. It rests on a stored DFT result in VASP's r²SCAN, shifted by a fit to the scale of our DFT code's r²SCAN. Only the shift depends on a structure that a learned potential relaxed."]}, "run_times": {"this_property": ["The learned potential PET-OMat, first guess at the structure, which DFT may not use (8 atoms): 9 s on 4 vCPUs (Intel Xeon).", "The learned potential PET-OMat, screening and relaxations of candidate slabs, 3 runs (at most 128 atoms): from 76 s (1 face) to 14 min (13 faces) on 16 vCPUs (AMD EPYC), summing to 17 min.", "Our DFT code, r²SCAN relaxation in a fixed cell, 6 runs (cell with vacuum): from 20 s (32 atoms, 10 k-points, 5 steps) to 78 s (96 atoms, 6 k-points, 5 steps) on 16 vCPUs (AMD EPYC), summing to 3.8 min.", "Our DFT code, r²SCAN single point, 7 runs: from 11 s (8 atoms, 108 k-points) to 66 s (48 atoms, 8 k-points, cell with vacuum) on 4 vCPUs (AMD EPYC), summing to 4.2 min.", "Our DFT code, r²SCAN single point, 5 runs (cell with vacuum): from 23 s (64 atoms, 4 k-points) to 59 s (96 atoms, 6 k-points) on 16 vCPUs (AMD EPYC), summing to 2.8 min.", "Our DFT code, r²SCAN single point with band energies, 3 runs (cell with vacuum): from 60 s (48 atoms, 12 k-points, bands at 23 k-points) to 2.5 min (96 atoms, 6 k-points, bands at 17 k-points) on 16 vCPUs (AMD EPYC), summing to 4.6 min.", "Our DFT code, r²SCAN single point with band energies, 2 runs (8 atoms, bands at 1 k-point): 5 s (98 k-points) and 5 s (72 k-points) on 4 vCPUs (AMD EPYC).", "Our DFT code, HSE06 single point with band energies (8 atoms, 98 k-points, bands at 3 k-points): 19 s on 16 vCPUs (AMD EPYC).", "Our DFT code, HSE06 single point, 3 runs (cell with vacuum): from 93 s (32 atoms, 8 k-points) to 2.9 min (64 atoms, 4 k-points) on 16 vCPUs (AMD EPYC), summing to 6.7 min.", "Together these used 9.6 vCPU-hours.", "These runs were for 3 cuts of its faces together."]}}